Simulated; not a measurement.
{"material": "amorphous Ta₂O₅", "defect": "Si in place of Ta", "method": "These results are calculated by density functional theory, in the hybrid HSE06 unless a key names another functional. The film is modelled by 6 periodic cells, with no surface, which were chosen from 8 for a low energy and a wide gap. First the learned potential PET-MAD-S 1.6 quenched them from the melt at about 70 K/ps, with springs to keep hot anions from pairing. r²SCAN then aged each by keeping whichever of over 100 local disturbances lowered it, and r²SCAN+rVV10 relaxed it to zero stress. Plain r²SCAN then relaxed its atoms once more. Each site is a random Ta atom of a cell. The film only relaxes about the defect, and isn't melted or annealed with it, so an impurity that was there during growth may be bonded otherwise. Our plane-wave PAW DFT code relaxed each charge at fixed volume and spin, first in r²SCAN (500 eV) from distorted starts and from the neighbouring charges' structures, and then in HSE06 (450 eV) from the best of those, at Γ. Spin–orbit coupling and zero-point motion are left out. Charged cells have Kumagai and Oba's correction, and vertical levels that of Gake et al., both in our own code, with the film's dielectric constants from perturbation theory in r²SCAN, at Γ in one to three of its cells.", "known_error": "In our tests, mostly on vacancies, H and main-group guests in oxides and nitrides, a site's thermodynamic level in HSE06 moved by 0.05 eV in VASP at the same structures (root mean square), by 0.2 in a cell four times as large, and by 0.2 with 60% more starts, which moved a mean of six sites by 0.1. Most hardly moved, and a few by 1 eV or more. Those starts moved HSE06's vertical levels by 0.4 eV, and formation energies in both HSE06 and r²SCAN by 0.2, apart from two sites in Si₃N₄. Where we compared them, HSE06's gaps of such cells lay from about 1.5 eV under measured ones (SiO₂ and AlN) to about 1 over (Nb₂O₅), so whether a level near an edge is in a real film's gap isn't settled.", "check_against_measurements": "In HSE06, eleven vertical levels in amorphous oxides were 0.9 eV from measured absorption, photoemission and detrapping energies (root mean square), which misses our bar of 0.6, though an absorption also has the attraction that these leave out. The error in a change was 1.2 eV, against 2.1 for predicting none. HSE06's thermodynamic levels in two silicate glasses failed against redox potentials in melts: under 80% of pairs were in order, and changes were worse than predicting none. A melt compensates each charge and these cells don't, and the errors follow the defect's charge, by about 1 eV for each unit.", "definitions": "A level is the Fermi level at which two relaxed charges are equal in energy, whatever barrier lies between them. A vertical level keeps the atoms of its first charge, and has no attraction between electron and hole. Each method's edges are its own highest filled and lowest empty levels of the same cell with nothing added. They can be tail states, and they and the film's own traps can lie on the miscoordinated atoms that a fast quench leaves. U is the level at which a charge gains an electron less that at which it loses one. It is given only at sites where every carrier is on or beside the defect, and the spin on the Si changes in both steps with no bond between anions made or broken, so its mean needn't be the difference of the mean levels. A carrier counts as spread if under about half of it lies in a sphere of 15 atoms' volume. So small a cell can't hold a shallow, hydrogen-like state. A state with no unpaired electron is spin-restricted. Each method has its own state of each charge, which is the lowest that it found, except that one with a spread carrier has to be 0.7 eV lower to count, and one with a carrier trapped elsewhere 0.5 eV. Charges that weren't tried can be lower, as the film itself can trap further carriers. A bond is any contact within 0.45 Å of the covalent radii's sum that no third atom bridges at over 80°. Formation energies have the Fermi level at the method's own valence edge, and exchange atoms with Si and bcc Ta. They leave out what the glass itself gained, where undoing the defect shows a gain. If the Si held all the change, its formal valence would be the charge plus 5. An atom's spin or share is that in its Voronoi cell.", "charges_tried": ["0", "−1", "−2", "−3"], "site": "1 of 6", "place_angstrom": [7.01, 1.89, 5.72], "bonds_of_the_Ta_that_was_there_in_r2scan": "O at 1.81, O at 1.87, O at 1.89, O at 2.01, O at 2.13, O at 2.37 Å", "the_host_cells_atoms_by_number_of_bonds_in_r2scan": {"O": {"2": 53, "3": 22}, "Ta": {"5": 9, "6": 20, "7": 1}}, "structure_before_relaxing_made_from_the_r2scan_host": {"lattice_angstrom": [[11.413, -0.349, -0.217], [-0.349, 11.32, 0.13], [-0.217, 0.13, 11.125]], "positions_angstrom": {"O1": [8.39, 8.03, 9.64], "O2": [5.21, 3.06, 1.51], "O3": [7.69, 10.3, 8.72], "O4": [4.25, 1.83, 8.13], "O5": [6.27, 1.08, 4.28], "O6": [5.85, 6.81, 9.1], "O7": [4.13, 5.44, 6.31], "O8": [10.69, 1.02, 4.06], "O9": [8.63, 0.53, 6.04], "O10": [5.92, 9.08, 10.5], "O11": [3.2, 9.25, 10.87], "O12": [-0.06, 3.34, 7.17], "O13": [9.57, 10.36, 0.02], "O14": [6.86, 10.73, 1.04], "O15": [0.57, 10.47, 2.25], "O16": [1.5, 1.7, 1.94], "O17": [8.65, 8.27, 1.44], "O18": [6.28, 3.87, 9.94], "O19": [6.14, 5.51, 0.68], "O20": [3.11, 7.39, 8.04], "O21": [9.28, 5.94, 2.8], "O22": [1.87, -0.03, 10.65], "O23": [9.98, 3.54, 9.46], "O24": [7.25, 4.32, 3.04], "O25": [9.88, 3.52, 2.8], "O26": [8.43, 2.85, 4.96], "O27": [3.79, 1.83, 3.54], "O28": [4.26, 0.06, 5.82], "O29": [0.79, 9.4, 8.11], "O30": [2.76, 4.32, 2.14], "O31": [4.85, 0.27, 10.2], "O32": [7.99, 2.65, 7.74], "O33": [5.07, 8.6, 1.82], "O34": [8.62, 4.3, 0.26], "O35": [10.56, 4.83, 5.13], "O36": [10.38, 7.06, 7.51], "O37": [-0.1, 9.56, 10.89], "O38": [4.64, -0.11, 1.82], "O39": [7.36, 7.9, 7.12], "O40": [9.51, 7.58, 5.26], "O41": [2.03, 5.76, 4.74], "O42": [10.84, 8.05, 3.03], "O43": [1.51, 5.67, 7.2], "O44": [3.31, 2.27, -0.01], "O45": [3.38, 6.04, 10.67], "O46": [-0.06, 10.22, 5.11], "O47": [5.37, 9.81, 4.08], "O48": [7.79, 2.05, 1.37], "O49": [1.08, 4.5, 9.56], "O50": [0.58, 5.94, 2.25], "O51": [5.66, 3.14, 6.14], "O52": [4.26, 6.37, 3.05], "O53": [8.23, 5.36, 8.29], "O54": [10.3, 0.76, 1.53], "O55": [6.51, 0.71, 7.27], "O56": [1.75, 1.97, 8.68], "O57": [1.31, 8.18, 5.63], "O58": [0.87, 3.44, 4.14], "O59": [4.16, 7.89, 5.22], "O60": [0.0, 1.75, 10.65], "O61": [-0.08, 3.71, 1.16], "O62": [7.08, 7.5, 3.71], "O63": [2.76, 10.75, 8.67], "O64": [1.24, 7.51, 9.92], "O65": [10.34, 6.47, 0.13], "O66": [8.16, 1.45, 9.95], "O67": [2.15, 7.98, 2.87], "O68": [8.76, 9.84, 3.85], "O69": [7.89, 5.47, 5.55], "O70": [9.85, 9.88, 6.76], "O71": [5.2, 9.53, 7.87], "O72": [10.32, 0.97, 8.2], "O73": [2.59, 10.44, 4.03], "O74": [3.85, 4.58, 8.75], "O75": [2.52, 3.27, 6.22], "Ta76": [1.1, 9.34, 3.69], "Ta77": [3.37, 2.61, 1.91], "Ta78": [4.61, 0.02, 3.74], "Ta79": [1.64, 9.44, 9.86], "Ta80": [-0.04, 2.52, 2.77], "Ta81": [3.16, 1.22, 9.7], "Ta82": [8.88, 4.51, 4.22], "Ta83": [5.29, 7.96, 3.55], "Ta84": [5.01, 10.03, 0.52], "Ta85": [5.13, 5.49, 10.12], "Ta86": [-0.27, 8.85, 6.7], "Ta87": [9.63, 10.88, 5.09], "Ta88": [9.72, 8.22, -0.1], "Ta89": [4.08, 3.7, 7.03], "Ta90": [6.92, 3.82, 1.33], "Ta91": [2.92, 6.97, 6.23], "Ta92": [0.11, 2.85, 9.08], "Ta93": [0.8, 4.33, 5.88], "Ta94": [10.36, 4.92, 1.32], "Ta95": [4.39, 11.24, 7.65], "Ta96": [8.16, 3.8, 9.28], "Ta97": [2.38, 6.06, 2.94], "Ta98": [8.63, 6.63, 6.84], "Ta99": [8.56, 0.57, 0.56], "Ta100": [8.53, 0.69, 8.09], "Ta101": [6.61, 8.67, 8.83], "Ta102": [0.32, 0.05, 0.55], "Ta103": [9.0, 7.9, 3.32], "Ta104": [2.12, 6.02, 9.21], "Si105": [7.01, 1.89, 5.72]}}, "gap_in_hse06_ev": 4.85, "gap_in_r2scan_ev": 3.75, "levels": [{"charges": "0/−1", "above_valence_edge_in_hse06_ev": 1.1, "below_conduction_edge_in_hse06_ev": 3.76, "above_valence_edge_in_r2scan_ev": 0.43, "notes_on_hse06": ["Here a carrier lies mainly on the film's atoms beyond the defect's first neighbours at charge 0, in a trap that the film has anyway or that the defect made."]}, {"charges": "−1/−2", "above_valence_edge_in_hse06_ev": 4.56, "below_conduction_edge_in_hse06_ev": 0.29, "above_valence_edge_in_r2scan_ev": 3.76, "notes_on_hse06": ["Here a carrier lies mainly on the film's atoms beyond the defect's first neighbours at charge −2, in a trap that the film has anyway or that the defect made."]}, {"charges": "−2/−3", "above_valence_edge_in_hse06_ev": 4.44, "below_conduction_edge_in_hse06_ev": 0.42, "above_valence_edge_in_r2scan_ev": 3.66, "notes_on_hse06": ["Here a carrier lies mainly on the film's atoms beyond the defect's first neighbours at charge −2 and −3, in a trap that the film has anyway or that the defect made."]}, {"charges": "−1/−3", "above_valence_edge_in_hse06_ev": 4.5, "below_conduction_edge_in_hse06_ev": 0.36, "above_valence_edge_in_r2scan_ev": 3.71, "notes_on_hse06": ["Here a carrier lies mainly on the film's atoms beyond the defect's first neighbours at charge −3, in a trap that the film has anyway or that the defect made."]}], "states_in_hse06": [{"charge": "0", "unpaired_electrons": 1, "carriers": "some trapped elsewhere in the film", "lowest_of_the_charges_tried_at_fermi_levels": "below 1.10 eV", "formation_energy_in_r2scan_ev": 3.0, "bonds_of_the_added_Si": "O at 1.59, O at 1.62, O at 1.64, O at 1.68 Å", "atoms_with_most_spin": [{"atom": "O61", "spin": 0.55, "from_the_added_atom_angstrom": 6.8, "bonds": "Ta at 1.94, Ta at 2.14 Å"}, {"atom": "O50", "spin": 0.46, "from_the_added_atom_angstrom": 7.3, "bonds": "Ta at 1.94, Ta at 2.03 Å"}], "other_minima": [{"uncorrected_energy_over_this_in_hse06_ev": 0.2, "unpaired_electrons": 1}, {"uncorrected_energy_over_this_in_hse06_ev": 0.39, "unpaired_electrons": 1}], "unpaired_electrons_tried_in_either_method": [1], "starts": {"HSE06": 3, "r²SCAN": 9}, "largest_force_ev_per_angstrom": 0.027, "relaxed_positions_of_atoms_that_moved_over_0.15_angstrom": {"O1": [8.42, 8.22, 9.7], "O3": [7.58, 10.51, 8.68], "O5": [6.11, 1.12, 4.26], "O9": [8.82, 0.45, 6.03], "O21": [9.22, 5.85, 2.93], "O25": [9.78, 3.4, 2.88], "O26": [7.95, 2.72, 5.14], "O27": [3.59, 1.7, 3.51], "O32": [7.97, 2.75, 7.85], "O35": [10.42, 4.61, 5.17], "O50": [0.54, 5.73, 2.24], "O51": [5.5, 3.09, 5.96], "O55": [6.5, 0.9, 6.86], "O61": [-0.05, 3.87, 1.27], "O65": [10.29, 6.52, 0.27], "O67": [1.99, 7.83, 2.75], "O73": [2.66, 10.23, 3.93], "Ta82": [8.68, 4.24, 4.32], "Ta94": [10.15, 5.0, 1.41], "Ta100": [8.49, 0.87, 7.89], "Ta101": [6.68, 8.8, 8.8], "Si105": [6.56, 1.94, 5.54]}}, {"charge": "−1", "unpaired_electrons": 0, "lowest_of_the_charges_tried_at_fermi_levels": "above 1.10 eV and below 4.50 eV", "formation_energy_in_r2scan_ev": 3.43, "correction_included_in_hse06_ev": 0.22, "bonds_of_the_added_Si": "O at 1.59, O at 1.62, O at 1.64, O at 1.68 Å", "unpaired_electrons_tried_in_either_method": [0], "starts": {"HSE06": 1, "r²SCAN": 8}, "largest_force_ev_per_angstrom": 0.03, "relaxed_positions_of_atoms_that_moved_over_0.15_angstrom": {"O1": [8.42, 8.2, 9.68], "O3": [7.58, 10.52, 8.69], "O9": [8.8, 0.46, 6.04], "O21": [9.23, 5.85, 2.94], "O25": [9.78, 3.42, 2.91], "O26": [7.95, 2.74, 5.15], "O27": [3.67, 1.78, 3.47], "O32": [7.98, 2.76, 7.88], "O35": [10.42, 4.62, 5.2], "O51": [5.5, 3.09, 5.96], "O55": [6.5, 0.92, 6.87], "O71": [5.28, 9.64, 7.77], "Ta82": [8.68, 4.26, 4.32], "Ta94": [10.28, 4.94, 1.45], "Ta100": [8.49, 0.88, 7.89], "Ta101": [6.69, 8.81, 8.8], "Si105": [6.57, 1.95, 5.55]}}, {"charge": "−2", "unpaired_electrons": 1, "carriers": "some trapped elsewhere in the film", "formation_energy_in_r2scan_ev": 7.19, "correction_included_in_hse06_ev": 0.52, "bonds_of_the_added_Si": "O at 1.59, O at 1.62, O at 1.64, O at 1.67 Å", "atoms_with_most_spin": [{"atom": "Ta95", "spin": 0.33, "from_the_added_atom_angstrom": 3.3, "bonds": "O at 1.78, O at 1.93, O at 2.04, O at 2.08, O at 2.10, O at 2.69 Å"}, {"atom": "Ta81", "spin": 0.27, "from_the_added_atom_angstrom": 5.4, "bonds": "O at 1.89, O at 1.90, O at 2.01, O at 2.06, O at 2.07, O at 2.07 Å"}], "unpaired_electrons_tried_in_either_method": [1], "starts": {"HSE06": 2, "r²SCAN": 12}, "largest_force_ev_per_angstrom": 0.025, "relaxed_positions_of_atoms_that_moved_over_0.15_angstrom": {"O1": [8.43, 8.21, 9.67], "O3": [7.6, 10.55, 8.72], "O4": [4.34, 2.0, 8.13], "O5": [6.12, 1.13, 4.27], "O9": [8.82, 0.46, 6.03], "O21": [9.23, 5.86, 2.95], "O25": [9.78, 3.43, 2.91], "O26": [7.96, 2.74, 5.14], "O27": [3.66, 1.77, 3.38], "O28": [4.12, 0.18, 5.82], "O32": [7.99, 2.79, 7.87], "O35": [10.43, 4.63, 5.18], "O51": [5.52, 3.14, 5.92], "O55": [6.53, 0.95, 6.88], "O71": [5.3, 9.69, 7.8], "O72": [10.25, 1.12, 8.2], "O74": [3.96, 4.67, 8.7], "Ta77": [3.28, 2.61, 1.78], "Ta81": [3.16, 1.11, 9.58], "Ta82": [8.69, 4.26, 4.33], "Ta94": [10.28, 4.95, 1.46], "Ta95": [4.38, 11.38, 7.62], "Ta96": [8.25, 3.84, 9.41], "Ta100": [8.47, 0.89, 7.88], "Ta101": [6.66, 8.85, 8.78], "Si105": [6.57, 1.96, 5.55]}}, {"charge": "−3", "unpaired_electrons": 0, "carriers": "some trapped elsewhere in the film", "lowest_of_the_charges_tried_at_fermi_levels": "above 4.50 eV", "formation_energy_in_r2scan_ev": 10.85, "correction_included_in_hse06_ev": 0.94, "bonds_of_the_added_Si": "O at 1.59, O at 1.62, O at 1.65, O at 1.66 Å", "trapped_pairs": [{"what": "a pair of electrons", "mainly_on": [{"atom": "Ta81", "share": 0.27, "from_the_added_atom_angstrom": 5.3, "bonds": "O at 1.89, O at 1.98, O at 2.03, O at 2.08, O at 2.10, O at 2.12 Å"}, {"atom": "Ta95", "share": 0.27, "from_the_added_atom_angstrom": 3.3, "bonds": "O at 1.80, O at 1.97, O at 2.04, O at 2.09, O at 2.15, O at 2.64 Å"}]}], "other_minima": [{"uncorrected_energy_over_this_in_hse06_ev": 0.49, "unpaired_electrons": 2}], "unpaired_electrons_tried_in_either_method": [0, 2], "starts": {"HSE06": 2, "r²SCAN": 20}, "largest_force_ev_per_angstrom": 0.04, "relaxed_positions_of_atoms_that_moved_over_0.15_angstrom": {"O1": [8.44, 8.22, 9.64], "O3": [7.61, 10.57, 8.72], "O4": [4.38, 2.09, 8.15], "O5": [6.12, 1.15, 4.27], "O9": [8.82, 0.47, 6.01], "O18": [6.34, 3.96, 10.05], "O21": [9.23, 5.87, 2.94], "O25": [9.79, 3.43, 2.9], "O26": [7.97, 2.74, 5.13], "O27": [3.67, 1.76, 3.28], "O28": [4.08, 0.26, 5.83], "O30": [2.68, 4.36, 1.97], "O32": [8.0, 2.82, 7.86], "O35": [10.44, 4.63, 5.17], "O44": [3.36, 2.16, -0.12], "O49": [1.24, 4.42, 9.51], "O51": [5.54, 3.18, 5.9], "O55": [6.54, 0.99, 6.88], "O56": [1.68, 1.76, 8.53], "O63": [2.82, 10.48, 8.63], "O71": [5.3, 9.72, 7.82], "O72": [10.24, 1.13, 8.18], "O74": [3.98, 4.72, 8.69], "Ta77": [3.28, 2.62, 1.68], "Ta81": [3.13, 1.02, 9.49], "Ta82": [8.7, 4.27, 4.32], "Ta94": [10.3, 4.96, 1.46], "Ta95": [4.34, 11.43, 7.65], "Ta96": [8.27, 3.85, 9.4], "Ta100": [8.45, 0.91, 7.86], "Ta101": [6.64, 8.87, 8.77], "Si105": [6.58, 1.98, 5.55]}}]}